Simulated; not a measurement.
{"formula": "La2CoCrO6", "space_group": "P2_1/c", "property": "a calculation that gave no result", "of": {"calculation": "magnetocrystalline anisotropy", "settings": {"functional": "r2SCAN", "self-consistent": false}}, "method": {"name": "magnetocrystalline anisotropy, for the crystal as relaxed in r²SCAN+U (U = 2.3 eV on Co and 1 eV on Cr)", "program": "dft"}, "notes": ["The remaining notes are on the crystal's structure and ground state.", "In our tests on oxides, the gap in r²SCAN with a U missed measured ones by 0.5 eV on average, and was about as often too wide as too narrow.", "r²SCAN+U can choose the wrong magnetic order, or give one to a crystal that really has none."], "structure": {"cell": {"a": 5.478, "b": 5.437, "c": 9.446, "beta": 125.35}, "sites": [["La", "4e", 0.2453, 0.0202, 0.7495], ["Co", "2a", 0, 0, 0], ["Cr", "2d", 0.5, 0, 0.5], ["O", "4e", 0.1886, 0.228, 0.4656], ["O", "4e", 0.2364, 0.7232, 0.4654], ["O", "4e", 0.3118, 0.0065, 0.2473]], "relaxed_in": "r²SCAN+U (U = 2.3 eV on Co and 1 eV on Cr)", "starting_structure": "a guess, made by putting other elements into another crystal's structure, and relaxing or resizing it with learned potentials"}, "ground_state": {"method": "r²SCAN+U", "program": "dft", "energy_above_hull_meV_per_atom": 0, "magnetic_order": "ferromagnetic"}, "notes_on_the_results": {"notes": ["The anisotropy is not settled, since second variation comes out unstable, and self-consistent runs alone aren't made for an order of so low a symmetry. The finest k-mesh has 48 points, with a smearing of 0.05 eV. An unstable response may be the method's fault, or the calculated collinear order may be no minimum."]}, "run_times": {"this_calculation": ["r²SCAN single point with force-theorem magnetic anisotropy, stopped by an error, 3 runs (20 atoms, 48 k-points, spin-polarised): 47 to 80 s each on 16 vCPUs (AMD EPYC), summing to 2.9 min.", "r²SCAN single point (20 atoms, 48 k-points, spin-polarised): 77 s on 4 vCPUs (AMD EPYC).", "pymatgen, Ewald sums of magnetic dipoles: 1 s on 4 vCPUs (Intel Xeon).", "Together these used 52 vCPU-minutes."]}}